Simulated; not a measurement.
{"formula": "Be2Ge2AsP3", "space_group": "C2", "property": "phonon spectrum", "method": {"name": "harmonic phonons by finite displacements in r²SCAN", "program": "The DFT code for the forces and phonopy 4.13 for the interpolation, with our own scripts for the force constants and sums", "known_error": "In our tests of r²SCAN on insulators without moments, the highest optical frequency at Γ, without any longitudinal shift, was typically 1.3% from the measured one (91 crystals) and the entropy at 298 K 1.2% (62), with nine in ten within about 6 and 4%, but one soft polar mode was 30% too low."}, "notes": ["The force constants are from frozen waves at 14 distinct wavevectors, on a superlattice that is at least 14 Å across.", "The LO–TO splitting is from Born charges and ε∞ found by perturbation theory with r²SCAN.", "The optical frequencies at Γ are without the shift of the longitudinal modes.", "The sums over the modes are given whether or not the crystal survives to each temperature, and leave out anharmonicity and thermal expansion.", "An instability between the calculated wavevectors could be missed, as could a weak one to a uniform strain.", "The Debye temperature is that of a Debye spectrum with the same mean frequency, and can lie far from the usual one, which rests on the sound waves.", "The dispersion's lines are in the reciprocal axes of the conventional cell, and run from Γ up to the wave that doubles the primitive cell. A point with * is interpolated, which is least sure for the lowest branches, and can make a real mode imaginary. At ζ = 0 the longitudinal modes have their shift for that direction.", "Wavevectors q are in the reciprocal axes of the conventional cell."], "structure": {"cell": {"a": 11.739, "b": 5.235, "c": 5.241, "beta": 116.47}, "sites": [["Be", "4c", 0.1283, 0, 0.87], ["Ge", "4c", 0.1265, 0.513, 0.3815], ["As", "2a", 0, 0.2265, 0], ["P", "2b", 0, 0.7838, 0.5], ["P", "4c", 0.2499, 0.2571, 0.7739]], "relaxed_in": "r²SCAN", "starting_structure": "a calculated one from the Open Quantum Materials Database"}, "values": {"has_imaginary_modes": false, "highest_frequency_cm-1": 607, "optical_frequencies_at_gamma_cm-1": [132, 133, 170, 179, 211, 225, 263, 268, 317, 337, 339, 363, 373, 374, 392, 513, 515, 557, 562, 583, 594], "highest_longitudinal_frequency_at_gamma_cm-1": 607, "frequencies_at_zone_boundary_cm-1": {"q = (1/2, 1/2, 1/2)": [91, 95, 100, 108, 123, 141, 170, 203, 238, 260, 286, 292, 349, 362, 366, 371, 381, 391, 531, 538, 549, 551, 585, 594], "q = (1, 0, 0)": [96, 104, 108, 120, 137, 143, 144, 190, 222, 228, 280, 299, 362, 363, 372, 374, 380, 384, 522, 540, 550, 559, 592, 595], "q = (1, 0, 1/2)": [97, 114, 135, 146, 148, 151, 167, 208, 229, 248, 261, 297, 317, 352, 365, 382, 384, 392, 521, 525, 545, 558, 561, 582], "q = (1/2, 1/2, 0)": [100, 117, 131, 135, 147, 151, 178, 217, 231, 246, 265, 281, 332, 336, 362, 384, 385, 391, 522, 532, 545, 556, 567, 575], "q = (0, 0, 1/2)": [105, 113, 128, 133, 135, 162, 186, 228, 232, 243, 262, 276, 314, 355, 358, 381, 385, 392, 519, 534, 552, 557, 567, 569]}, "dispersion_cm-1": {"(ζ, 0, 0)": {"ζ = 0": [0, 0, 0, 132, 133, 171, 179, 216, 225, 263, 269, 317, 337, 339, 363, 374, 374, 394, 513, 515, 558, 562, 583, 605], "ζ = 1/4*": [36, 36, 50, 130, 132, 166, 175, 209, 220, 268, 271, 312, 341, 343, 361, 374, 378, 394, 514, 518, 556, 561, 583, 604], "ζ = 1/2": [66, 67, 96, 125, 128, 155, 166, 199, 208, 272, 275, 300, 349, 352, 361, 374, 382, 391, 518, 527, 553, 558, 585, 602], "ζ = 3/4*": [88, 91, 116, 121, 131, 143, 154, 194, 202, 255, 279, 297, 358, 360, 367, 374, 382, 387, 521, 537, 550, 558, 589, 598], "ζ = 1": [96, 104, 108, 120, 137, 143, 144, 190, 222, 228, 280, 299, 362, 363, 372, 374, 380, 384, 522, 540, 550, 559, 592, 595]}, "(0, ζ, 0)": {"ζ = 0": [0, 0, 0, 132, 133, 170, 179, 211, 228, 264, 268, 317, 338, 339, 364, 373, 377, 392, 515, 515, 557, 568, 588, 594], "ζ = 1/4*": [61, 67, 96, 138, 145, 164, 166, 211, 229, 261, 268, 302, 336, 338, 358, 378, 381, 391, 517, 523, 551, 559, 582, 587], "ζ = 1/2": [101, 109, 116, 129, 159, 165, 174, 208, 240, 254, 263, 276, 332, 335, 363, 384, 386, 389, 521, 530, 546, 554, 574, 575], "ζ = 3/4*": [104, 109, 114, 136, 137, 150, 159, 198, 234, 234, 276, 282, 344, 347, 371, 384, 385, 385, 523, 540, 542, 558, 580, 583], "ζ = 1": [96, 104, 108, 120, 137, 143, 144, 190, 222, 228, 280, 299, 362, 363, 372, 374, 380, 384, 522, 540, 550, 559, 592, 595]}, "(0, 0, ζ)": {"ζ = 0": [0, 0, 0, 132, 133, 170, 179, 214, 225, 263, 269, 318, 337, 341, 363, 374, 375, 392, 513, 516, 561, 562, 583, 602], "ζ = 1/8*": [32, 38, 59, 135, 136, 165, 179, 205, 226, 267, 269, 313, 329, 347, 365, 368, 380, 392, 514, 519, 559, 560, 580, 600], "ζ = 1/4*": [63, 73, 103, 137, 146, 155, 181, 198, 226, 266, 271, 299, 321, 351, 363, 372, 383, 392, 517, 525, 555, 557, 574, 592], "ζ = 3/8*": [90, 102, 120, 138, 142, 157, 184, 209, 227, 260, 263, 283, 316, 354, 360, 378, 385, 393, 519, 530, 554, 555, 567, 580], "ζ = 1/2": [105, 113, 128, 133, 135, 162, 186, 228, 232, 243, 262, 276, 314, 355, 358, 381, 385, 392, 519, 534, 552, 557, 567, 569]}}, "density_of_states": {"bin_width_cm-1": 40, "percent_of_modes": [0, 2, 10, 13, 5, 7, 9, 4, 8, 17, 0, 0, 1, 14, 9, 0]}, "mean_frequency_cm-1": 319, "mean_frequency_by_element_cm-1": {"Be": 505, "Ge": 204, "As": 191, "P": 315}, "debye_temperature_of_the_mean_frequency_K": 613, "widest_gap_cm-1": 118, "branch_groups": [{"branches": 18, "range_cm-1": [0, 395], "kinetic_energy_percent": {"P": 46, "Ge": 33, "As": 16}}, {"branches": 6, "range_cm-1": [513, 607], "kinetic_energy_percent": {"Be": 85, "P": 13}}], "zero_point_energy_meV_per_atom": 59.4, "vibrational_free_energy_meV_per_atom": {"50 K": 59, "100 K": 58, "200 K": 48, "298 K": 30, "600 K": -62, "1000 K": -240}, "vibrational_entropy_J_per_K_mol_atoms": {"50 K": 1.2, "100 K": 5.1, "200 K": 13.6, "298 K": 20.9, "600 K": 36.3, "1000 K": 48.6}, "isochoric_heat_capacity_J_per_K_mol_atoms": {"50 K": 3.1, "100 K": 8.5, "200 K": 16.3, "298 K": 20.0, "600 K": 23.5, "1000 K": 24.4}, "isochoric_specific_heat_at_298_K_J_per_g_K": 0.484, "mean_on_site_force_constant_N_per_m": {"Be": 143, "Ge": 225, "As": 199, "P": 207}, "rms_displacement_along_one_axis_at_298_K_Å": {"Be": 0.087, "Ge": 0.074, "As": 0.074, "P": 0.075}, "rms_displacement_along_one_axis_at_0_K_Å": {"Be": 0.066, "Ge": 0.039, "As": 0.039, "P": 0.046}, "rms_displacement_by_axis_at_298_K_Å": {"Be": {"a": 0.088, "b": 0.087, "c": 0.087}, "Ge": {"a": 0.074, "b": 0.074, "c": 0.074}, "As": {"a": 0.074, "b": 0.073, "c": 0.074}, "P": {"a": 0.075, "b": 0.074, "c": 0.074}}}, "ground_state": {"method": "r²SCAN", "program": "dft", "energy_above_hull_meV_per_atom": 4, "magnetic_order": "none"}, "notes_on_the_results": {"notes": ["The zone's boundary is listed only where a wave doubles the cell. The softest mode there has 50% of its kinetic energy on Ge, 38% on As and 11% on P. As moves furthest.", "The remaining notes are on the crystal's structure and ground state.", "At its size, the gap in r²SCAN is typically 20 to 40% too narrow, by our tests, and can be under half the real one."]}, "run_times": {"this_property": ["r²SCAN single point, 27 runs (8 atoms, 256 k-points): 19 to 27 s each on 4 vCPUs (AMD EPYC), summing to 11 min.", "r²SCAN single point, 233 runs: from 10 s (16 atoms, 128 k-points) to 36 s (32 atoms, 64 k-points) on 16 vCPUs (AMD EPYC), summing to 84 min.", "r²SCAN DFPT permittivity and Born charges with their ground state (8 atoms, 147 k-points, 9×9×9 k-mesh for the density and further k-points of its own for the field's response): 2.5 min on 4 vCPUs (AMD EPYC 9R45).", "phonopy, phonon spectrum and thermal properties from given force constants (8 atoms): 3 s on 4 vCPUs (AMD EPYC).", "phonopy, phonon density of states from given force constants (8 atoms): 3 s on 4 vCPUs (AMD EPYC).", "phonopy, phonon dispersion from given force constants (8 atoms): 2 s on 4 vCPUs (AMD EPYC).", "Together these used 23 vCPU-hours."]}}